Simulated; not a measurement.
{"formula": "Sc5AsP4", "space_group": "I4/m", "property": "optical response and colour of a metal", "method": {"name": "r²SCAN", "program": "dft", "known_error": "In our tests on 21 metals, its reflectance near 633 nm missed the measured one by 4 percentage points in the median, but by 19 to 28 in copper, TiN and AuAl₂, and in an earlier test by 38 in VN."}, "notes": ["The spectrum is that of independent particles, without local fields or spin–orbit coupling. The free electrons' damping isn't calculated, but taken as 0.1 eV. The transitions between bands are smeared by 0.1 eV, and their lifetimes, which would smooth peaks and dips, are left out.", "A reflectance is a flat surface's at normal incidence, and the colour is that of its mirror reflection in daylight. They and ε are means over polarisations. The film is free-standing and has that mean ε, and the sunlight is AM1.5G. The sphere is far smaller than the wavelength, and a value for a range is a mean over photon energy.", "The lowest plasmon is taken as the first energy at which ε₁ rises through zero with an ε₂ under 2, or under 5 if that zero is sharp. The strongest peak of energy loss can lie far higher."], "structure": {"cell": {"a": 8.459, "c": 5.35}, "sites": [["Sc", "2a", 0, 0, 0], ["Sc", "8h", 0.1955, 0.3986, 0], ["As", "2b", 0, 0, 0.5], ["P", "8h", 0.1011, 0.7001, 0]], "relaxed_in": "r²SCAN", "starting_structure": "a calculated one from the Alexandria database"}, "values": {"unscreened_plasma_energy_of_free_electrons_eV": 2.69, "polarisation_of_plasmon_and_onset": "none, as they are those of the mean ε", "lowest_plasmon_eV": 0.64, "interband_onset_eV": null, "width_of_clear_window_above_plasmon_eV": 0.0, "reflectance_percent": {"450 nm": 40, "550 nm": 41, "633 nm": 42, "650 nm": 42}, "permittivity_at_633_nm": {"ε1": 8.1, "ε2": 14}, "interband_ε2": {"0.5 eV": 2.6, "0.75 eV": 0.58, "1 eV": 4.3, "1.25 eV": 16, "1.5 eV": 16, "2 eV": 14, "3 eV": 12, "5 eV": 11}, "colour_CIELAB": {"L*": 70, "a*": 0, "b*": 2, "C*": 2}, "sunlight_absorbed_by_an_opaque_piece_percent": 58, "daylight_through_a_10_nm_film_percent": 32, "width_of_hyperbolic_range_eV": 0.0, "absorption_of_a_small_sphere_in_water_um2_per_um3": {"400 to 700 nm": 13, "700 to 1350 nm": 3.9}, "mean_interband_ε2_from_800_to_2500_nm": 7.9}, "ground_state": {"method": "r²SCAN", "program": "dft", "energy_above_hull_meV_per_atom": 4, "magnetic_order": "none"}, "notes_on_the_results": {"notes": ["With the transitions between bands, the lowest plasmon lies at 0.64 eV, where the mean ε₁ rises through zero and ε₂, with the free electrons' part, is 3.7. With such a loss a zero counts only if its width is under a fifth of its energy, and this one's width is 0.11 eV, which depends on the assumed damping.", "Up to 8 eV, the mean ε₂ of the transitions between bands has local peaks of 16 at 1.4 eV and 7.7 at 7.3 eV. It is already over 1 at 0.3 eV, the lowest energy that is looked at, so no onset is given. But it falls under 1 higher up. Counting only energies below 5 eV, it stays there longest from 0.65 eV, and that stretch ends at 0.89 eV. It is over 1 at the plasmon, so no clear window, in which it would stay under 1, opens there.", "Between 0.5 and 5 eV, a small sphere of it in water absorbs with its most prominent peak at 0.60 eV, where its cross-section for each volume is 14 μm² per μm³ and ε is −2.8 + 4.6i. By 5 eV that cross-section has risen further, to 47. The sphere's plasmon needs ε₁ near −3.5 and a small ε₂."]}, "run_times": {"this_property": ["r²SCAN single point with independent-particle optics (10 atoms, 320 k-points, 81 empty bands, k·p interpolation between the k-points): 41 min on 4 vCPUs (AMD EPYC)."]}}